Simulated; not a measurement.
{"formula": "Na3Bi3US8", "space_group": "R-3m", "property": "magnetic ordering temperature, exchange couplings and magnons", "method": {"name": "r²SCAN+rVV10 fit to collinear orders' energies, with a classical Monte Carlo", "program": "The DFT code and UppASD 6.0.2", "known_error": "Our tests had too few crystals with such spins to give its error."}, "notes": ["These values belong to the calculated collinear order, which may well not be the real one, and another order would have others.", "The couplings are from the energies of collinear orders, with the relaxed crystal held. 6 runs were made, in cells of up to 30 atoms. The k-meshes have 15 to 18 points. The order's distortion, which is averaged out of the structure, is left out of these runs too. It lowers the calculated order, so the model can understate that order's stability and its ordering temperature.", "The Curie–Weiss temperature is much rougher than an ordering temperature, and can have the wrong sign where couplings compete.", "With the same couplings, quantum spins S would have mean-field and Curie–Weiss temperatures (S + 1)/S times as large as these classical ones.", "The remaining notes are on the crystal's structure and ground state.", "A partly filled 5f shell has several states in r²SCAN, and a calculation can end in one that is up to 0.1 eV per atom above the lowest, with another gap and another ranking of the magnetic orders.", "The ground state's moments on uranium are the spins alone, without the orbital moments that spin–orbit coupling brings. The real moments on uranium, and their order, may be quite different, or they may vanish.", "r²SCAN puts the filled 5f levels of uranium too high and the empty ones too low, so the real gap may be much wider than r²SCAN's.", "The ground state's band edges weren't searched for again with spin–orbit coupling, so its gap with that may be too wide. The ground state's two gaps alone don't show whether spin–orbit coupling has inverted the bands.", "With spin–orbit coupling a gap in r²SCAN+rVV10 is usually too narrow, unless the bands are inverted, so it needn't be nearer the real one than the gap without.", "r²SCAN+rVV10 can choose the wrong magnetic order, or give one to a crystal that really has none."], "caution": "Some of these results are doubtful; see the notes after them.", "structure": {"cell": {"a": 8.075, "c": 19.939}, "sites": [["Na", "9d", 0.5, 0, 0.5], ["Bi", "9e", 0.5, 0, 0], ["U", "3a", 0, 0, 0], ["S", "6c", 0, 0, 0.2528], ["S", "18h", 0.1608, 0.8392, 0.0766]], "relaxed_in": "r²SCAN+rVV10", "starting_structure": "a calculated one from the Alexandria database"}, "values": {"neel_temperature_K": null}, "ground_state": {"method": "r²SCAN+rVV10", "program": "dft", "energy_above_hull_meV_per_atom": 22, "magnetic_order": "antiferromagnetic"}, "notes_on_the_results": {"notes": ["Those differ slightly, which adds to the error of any difference between the runs, and can by itself fail a check.", "The fit is too poor for any of the figures below to be given as a value. Such a misfit comes from couplings of more than two spins, from orbitals that are filled differently in different orders, or from longer couplings than could be fitted.", "They are fitted to E = −Σ J e·e over pairs of unit vectors, so a positive J favours parallel spins. There are 2 couplings, out to 8.1 Å, which take in those of longer bonds. Of the couplings, 1 is too small to tell from none, and taken as none. The fit misses the energies by 0.30 meV per spin, where those energies span 1.3 meV per spin. The spins are U 2.0 μB, by the orders' net moments. Spin–orbit coupling is left out, and the functional describes the f moments of U badly, so what follows may be far from the truth.", "The chief couplings in meV, each with the first atom's number of such neighbours and how their spins lie: U–U −0.24 (6 at 8.08 Å, 67% opposed).", "All of one atom's couplings add up to: U +0.48 meV. In such a sum each counts as positive where it favours this order. In the model, parallel spins lie 0.96 meV per spin above this order, with the structure held.", "Cooled in UppASD, the model ends in a spiral or canted state, 0.12 meV per spin below this order. That gain is 33.3% of the cooled state's energy. In that state the U–U pairs at 8.08 Å that are parallel in this order have a mean cosine of −0.50, and the U–U pairs at 8.08 Å that are opposed in this order have a mean cosine of −0.50. The gain is under twice what the fit misses its own energies by, so it doesn't show which state is really lower.", "In a classical Monte Carlo (UppASD) the cooled state orders at 0.86 K, against 2.8 K in mean field. That state isn't the collinear order that was calculated. In one direction its order has next to no stiffness, since its layers or chains are hardly coupled or since couplings cancel, and a lone layer or chain of such spins never quite orders. So the Monte Carlo's figure is only an estimate: the temperature at which the order spreads across the finite sample that was simulated, or across one of its layers. Whether and where the real crystal orders would depend on its anisotropy and on quantum fluctuations, which are left out. The Curie–Weiss temperature is −5.6 K for these classical spins.", "The remaining notes are on the crystal's structure and ground state.", "In its magnetic order, a distortion strains the crystal by up to 0.3%, which is averaged out in the structure that is given."]}, "run_times": {"this_property": ["r²SCAN+rVV10 single point, 4 runs (30 atoms, spin-polarised): from 19 s (15 k-points) to 37 s (18 k-points) on 16 vCPUs (Intel Xeon), summing to 1.8 min.", "r²SCAN+rVV10 single point, 2 runs (30 atoms, 16 k-points, spin-polarised): 43 to 49 s each on 16 vCPUs (Intel Xeon).", "UppASD, classical Heisenberg Monte Carlo temperature scan with the model's ground state (2 spins and 6 couplings per cell, supercells of some thousands of spins): 2.0 min on 16 vCPUs (AMD EPYC).", "Together these used 85 vCPU-minutes."]}}